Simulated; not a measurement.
{"formula": "Y2Co2Ag", "space_group": "Cmmm", "property": "magnetocrystalline anisotropy and orbital moments", "method": {"name": "r²SCAN with spin–orbit coupling, in the projected form, by second variation, summed by tetrahedra", "program": "dft", "known_error": "On 20 ferromagnetic metals in our tests, given their measured structures and orders, it had the measured easy direction for 16 and the anisotropy constant within a factor of two for 10, but another order can reverse its sign. r²SCAN has no unique form for spins that can tilt. On 60 random magnets with small cells, in the DFT code but with smearing, older PAW data and coarser k-meshes, the spin–orbit part in its multicollinear form, which we trust less, differed from the projected form's by a median of 21%, and had the other sign for 6. In the projected form, second variation came within 10% of self-consistent runs for 56 of the 58 of those that had both."}, "notes": ["The anisotropy is for 0 K, and includes the dipolar energy. We haven't tested the orbital moments against measurements.", "The remaining notes are on the crystal's structure and ground state.", "r²SCAN puts the magnetic metals Cr, Fe and Co too low in energy beside many of their compounds, so one that has been made can seem unstable, most of all where that element is among its competing phases.", "r²SCAN can give a metal moments that are too large, or that the real one lacks, and can choose the wrong order."], "structure": {"cell": {"a": 3.809, "b": 13.494, "c": 3.908}, "sites": [["Y", "4i", 0, 0.1325, 0], ["Co", "4j", 0, 0.2908, 0.5], ["Ag", "2c", 0.5, 0, 0.5]], "relaxed_in": "r²SCAN", "starting_structure": "a calculated one from the Alexandria database"}, "values": {"anisotropy_constant_MJ_per_m3": 0.11, "anisotropy_energy_meV_per_magnetic_atom": 0.034, "easy_axis": "c", "hard_axis": "b", "direction_is_clear_of_the_k_point_error": true, "orbital_moments_μB": {"spins along c": {"Co": 0.06}, "spins along a": {"Co": 0.057}}}, "ground_state": {"method": "r²SCAN", "program": "dft", "energy_above_hull_meV_per_atom": 46, "magnetic_order": "antiferromagnetic"}, "notes_on_the_results": {"notes": ["In the calculated order, spins are parallel out to 3.81 Å, and opposed in all of the Co–Co pairs at 3.91 Å and in all at 4.48 Å. The real crystal's pattern can be another.", "Spin–orbit coupling is added to the collinear state by second variation. In r²SCAN the spin moments within atomic spheres are Co ±1.50 μB.", "The easiest direction is c. Spins along a cost 0.0341 meV per magnetic atom more, and along b, the hardest, 0.1815. The barrier between the first two is K = 0.109 MJ/m³, to within about 0.012 from the k-points and how they are summed.", "In meV per magnetic atom, the energy along a less that along c is made of +0.070 from spin–orbit coupling in second variation with smearing, −0.005 from removing the smearing and −0.031 from the dipolar fields between the atoms (without a sample's shape). Half the change in each element's spin–orbit energy is Y +0.034, Co +0.040, Ag −0.005. That splits what two elements cause together equally between them, and would add up to the first part if second order were exact.", "Orbital moments are means over a site's atoms, projected on orthogonalised (Löwdin) atomic orbitals, in second variation, and positive where parallel to the atom's spin.", "The dipolar part is summed over the spin density of the run without spin–orbit coupling. It leaves out each atom's field on itself, taking an atom to be all the points that lie nearest to it. With touching spheres as the atoms, it would be −0.034 meV per magnetic atom, in place of −0.031.", "In its projected form, r²SCAN sees the spin density only along the direction that is being tested, so a tilt of the spins away from that direction has no exchange field.", "The finest k-mesh has 1,800 points. The directions' energies are summed on it by tetrahedra, which have no smearing but converge more slowly with the k-mesh. The density, the spin and orbital moments and the elements' shares have a Gaussian smearing of 0.1 eV. The PAW data and the cutoff, of 561 eV, are the defaults of the DFT code."]}, "run_times": {"this_property": ["r²SCAN single point (10 atoms, 225 k-points, spin-polarised): 36 s on 4 vCPUs (Intel Xeon).", "NumPy and SciPy, dipolar sum over the spin density: 6 s on 4 vCPUs (Intel Xeon).", "r²SCAN single point with force-theorem magnetic anisotropy, continued from the converged state (10 atoms, 225 k-points, 1,800-point k-mesh for the non-self-consistent bands, spin-polarised): 4.3 min on 4 vCPUs (Intel Xeon).", "Together these used 20 vCPU-minutes."]}}